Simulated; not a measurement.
{"step": "Al(C2H5)Cl2* → AlCl2* + C2H5*", "face": "γ-TiAl(110)", "about": "Part of a network of reactions for the thermal atomic layer deposition of TiAl on itself. The slab was cut from the crystal at rev-vdW-DF2's lattice (a = 2.808, c = 4.064 Å), and is 8.4 Å thick, with its lowest 57% of atoms held and Al outermost. Its indices are those of the usual four-atom cell, whose a is √2 times that one. In rev-vdW-DF2 it had the lowest surface energy, by only 1 to 3%, of 8 endings of 5 low-index faces that aren't polar, each in its smallest cell, at chemical potentials midway between those of the film's equilibria with its two neighbouring solids. In rev-vdW-DF2's tests of this slab with Cl, CO and an adatom, a finer k-mesh than the energies' moved an energy of adsorption by up to 0.02 eV (1.3%), a wider cell (where the site was the same) by 0.02 eV (1.4%), and more held layers by 0.09 eV (6.0%), where the percentages are of those energies' mean size. The film is taken to be this form of the crystal, though it may grow in another, or be amorphous. The clean slab has no moment in rev-vdW-DF2, but r²SCAN+rVV10 has a magnetic state that is 5 meV an atom lower, which isn't used.", "method": "Plane-wave PAW DFT in our DFT code. rev-vdW-DF2 made the structures and vibrations, from starts that learned potentials proposed, and r²SCAN+rVV10, optB88-vdW and RPBE are single points on those structures. optB88-vdW is close kin to rev-vdW-DF2, so their agreement shows little, and RPBE has no dispersion, so it binds large fragments too weakly. A star marks what is adsorbed. Each fragment is alone in its cell on a clean face, where a film that grows is crowded and rough. Energies are electronic, with no zero-point energy unless they say so. The slab is Al48Ti36, with its lowest 48 atoms held, in a cell of 1.37 nm² by 27.5 Å, with a dipole correction. Its k-mesh is 2×2 shifted for structures and 3×3 for energies, which are extrapolated from a Gaussian smearing of 0.2 eV. Each energy had a search for lower electronic states. rev-vdW-DF2's also tested for a magnet, and the other methods have spin only where it found one. Wavenumbers are with the slab held still, so by the reduced mass the stretch of a bond to one of its atoms is too low, by up to about half where that atom is much the lighter. Reactants and products are each at their lowest found, and apart, from runs that aren't among those timed here. Free molecules and solids were relaxed in rev-vdW-DF2 too, in cells and meshes of their own, and each method has one cutoff for them and the slab. Atoms count as bonded within 1.22 times the sum of their covalent radii plus 0.1 Å, and hollows of different stacking aren't told apart.", "search": "The learned potential PET-MAD began 18 scans and 40 guesses with the bonds half made, and refined the lowest, which it also tried at 24 other places. Another learned potential climbed from 32 copies of the lowest tops. DFT tried 2 of the lowest paths, and a lower one may exist. Moves between sites and conformers are taken to be faster than the step. One calculator jumped between all these structures, which is the likely cause of any warning on its trajectory's energy.", "known_errors": ["Against 15 barriers of small molecules on Ru, Rh, Ir and NiAl, derived from measurements (three are those of functionals that match molecular beams, one of them RPBE), the mean absolute error was 0.41 eV (46% of the mean size) in rev-vdW-DF2, 0.50 (55%) in r²SCAN+rVV10, 0.35 (39%) in optB88-vdW and 0.16 (18%) in RPBE. On average rev-vdW-DF2 put the 7 from the gas 0.56 eV (77%) too low, the 5 splittings on the surface 0.29 eV (31%) too low and the 3 recombinations 0.28 eV (22%) too high. In rev-vdW-DF2, 29 differences between them of over 0.2 eV (0.87 on average) were 58% off, and 86% had the right sign. So rev-vdW-DF2 missed our pass mark (0.2 eV and 25%, with differences under 50% off and 85% right in sign). RPBE met it. Trends between faces are barely tested. No measured case had a halogen, a precursor or a large ligand, or was on Mo or a silicide.", "In all 26 whole reactions that were checked against tabulated enthalpies (of metal halides, carbonyls and RuO₄), all four methods put the way from the gaseous precursor to the film too far uphill, by a mean 1.6 to 1.9 eV a molecule (47% to 57% of the mean size). Their spread doesn't show this error, and how it's shared among the steps is unknown.", "A random 162 steps were searched again on PET-MAD alone, about three times as hard and from another seed. In rev-vdW-DF2 its top was over 0.1 eV lower (about 14% of a typical barrier) in 24, and that much higher in 11. Only 10 of the lower ones were converged saddles that lead to the products, and those were at most 0.5 eV lower.", "As a test of the program alone, VASP made r²SCAN+rVV10 single points on the same structures for 1099 steps of smaller fragments without spin. Its barriers differed from our DFT code's by a mean 0.004 eV (0.6% of their mean size), and by at most 0.03."], "outcome": "On the lowest proposed path DFT couldn't converge this step's saddle, so the barrier is only an estimate, which may be too high or too low. The top is no stationary point: DFT relaxed it with its reacting coordinates held where PET-MAD's path was highest, and with springs on any other bond within the adsorbate that was about to part. Its distances from the slab were held too, as a first relaxation slid away from that point or was otherwise unsound. ", "reaction_energy_eV": {"rev-vdW-DF2": 0.3, "r²SCAN+rVV10": 0.35, "optB88-vdW": 0.31, "RPBE": 0.24, "range": "0.11 eV, 37% of their mean size (0.05 eV without RPBE)", "signs": "agree"}, "in_rev-vdW-DF2": {"apart": {"Al(C2H5)Cl2*": "Al to 4 Al and 1 Ti; Cl to 1 Al (×2)", "AlCl2*": "Al to 4 Al and 1 Ti; Cl to 1 Al (×2)", "C2H5*": "C to 1 Al"}, "at_the_top": {"bonds_to_the_slab_Å": {"Al1–Ti(s)": [2.57], "Al1–Al(s)": [2.75, 2.79, 2.85, 2.86], "C2–Al(s)": [2.05], "Cl9–Al(s)": [2.63], "Cl10–Al(s)": [2.63]}, "own_bonds_Å": {"C2–C5": 1.53, "Al1–Cl9": 2.25, "Al1–Cl10": 2.24}, "bader_charge_e": -1.54, "bader_charges_e": {"Al1": 0.87, "C2": -0.62, "C5": 0.03, "Cl9": -0.85, "Cl10": -0.84}, "work_function_eV": {"clean": 4.29, "with_it": 4.58}, "d_band_centre_of_the_bonded_atoms_when_clean_eV": 1.13, "largest_move_of_a_slab_atom_Å": 0.36, "wavenumbers_cm-1": "43 60 63 74 96 117 124 140 177 193 216 228 388 410 418 570 879 928 979 1152 1197 1350 1375 1426 1441 2887 2902 2930 2956 2976", "structure_Å": "Al1 0.00 0.00 1.29; C2 -2.21 -1.84 2.34; H3 -1.37 -1.44 2.93; H4 -2.11 -2.94 2.45; C5 -3.53 -1.38 2.95; H6 -3.58 -1.57 4.03; H7 -3.69 -0.30 2.80; H8 -4.39 -1.89 2.48; Cl9 1.50 -1.02 2.61; Cl10 -1.21 1.38 2.57; Ti(s) 0.01 -0.07 -1.28; Al(s) 2.14 1.33 -0.04; Al(s) -2.06 1.36 0.08; Al(s) -2.14 -1.50 0.32; Al(s) 2.14 -1.47 0.10"}}, "notes": ["No barrier was sought between the gas and its adsorbed state."], "run_times": ["a search for a fragment's poses with the learned potential PET-MAD (94 atoms): 584 s on 16 vCPUs (AMD EPYC).", "a search for a step's saddles with the learned potential PET-MAD (94 atoms): 1,272 s on 16 vCPUs (AMD EPYC).", "rev-vdW-DF2 search for a saddle and its ends in our DFT code, with the learned potential PET-MAD choosing the steps, 2 runs (94 atoms): 2,490 to 3,364 s each on 16 vCPUs (AMD EPYC, Intel Xeon).", "rev-vdW-DF2 relaxation of a slab in our DFT code (84 atoms): 24 s on 16 vCPUs (AMD EPYC).", "rev-vdW-DF2 single point on a slab in our DFT code, with a search for lower electronic states, 3 runs (84 to 94 atoms): 22 to 359 s each on 16 vCPUs (AMD EPYC).", "r²SCAN+rVV10 single point on a slab in our DFT code, with a search for lower electronic states, 2 runs (84 to 94 atoms): 122 to 471 s each on 16 vCPUs (AMD EPYC, Intel Xeon).", "optB88-vdW single point on a slab in our DFT code, with a search for lower electronic states, 2 runs (84 to 94 atoms): 37 to 61 s each on 16 vCPUs (AMD EPYC).", "RPBE single point on a slab in our DFT code, with a search for lower electronic states, 2 runs (84 to 94 atoms): 27 to 39 s each on 16 vCPUs (AMD EPYC).", "searches for saddles and their ends with a learned potential, and not DFT (94 atoms): 42 s on one shared H100.", "rev-vdW-DF2 relaxation of a held top in our DFT code, with the learned potential PET-MAD choosing the steps, 2 runs (94 atoms): 71 to 74 s each on 16 vCPUs (AMD EPYC, Intel Xeon).", "rev-vdW-DF2 force constants of an adsorbate by finite differences in our DFT code, 2 runs (94 atoms): 388 to 463 s each on 16 vCPUs (AMD EPYC)."]}